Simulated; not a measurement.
{"formula": "BiZn2VO6", "space_group": "P-1", "property": "point defect", "of": {"defect": "Si on V's site"}, "method": {"name": "HSE06 supercell at one k-point, with the atoms held where r²SCAN left them after a search in PBEsol, and corrected for its size", "program": "VASP 6.6.1, with our DFT code for the band gap and the permittivities, and pydefect 0.10.1 for the correction", "known_error": "Only two deep acceptors' levels were checked, which were 0.06 and 0.13 eV deeper than measured; it binds localised holes less deeply than our study in r²SCAN, by up to 2 eV in the widest gaps."}, "notes": ["Charges from +3 to −1 were calculated, in a supercell of 80 atoms whose images lie 10.5 Å apart. There, at one mean-value k-point, away from Γ, VASP relaxed 16 defect structures with PBEsol, and then, with r²SCAN, the best at each charge that the defect held. A relaxation stops, often at its first step in the second functional, once it is predicted to gain under 4 meV more in the first or 8 meV in the second, and that gain is counted. One that runs out of steps may have up to 50 meV left. The size correction (after Kumagai and Oba) uses a static permittivity of 12.7 to 18.4 by axis.", "This Si has no valence electron left to give once the defect's charge is −1, so at +1 the further holes are on the host's atoms. Only the nearest neighbours are listed, so longer bonds may be left out."], "caution": "Some of these results are doubtful; see the notes after them.", "values": {"host_band_gap_eV": 4.05, "stable_charges": [1, 0, -1], "further_charges_may_be_stable": true, "transition_levels": [{"charges": "+1/0", "above_valence_band_eV": 0.3, "below_conduction_band_eV": 3.75}, {"charges": "0/-1", "above_valence_band_eV": 0.81, "below_conduction_band_eV": 3.23}]}, "structure": {"cell": {"a": 5.725, "b": 6.863, "c": 6.897, "alpha": 80.32, "beta": 79.11, "gamma": 80.56}, "sites": [["Bi", "2i", 0.2157, 0.2963, 0.2147], ["Zn", "2i", 0.2762, 0.9082, 0.5885], ["Zn", "2i", 0.2792, 0.3876, 0.6719], ["V", "2i", 0.2284, 0.8052, 0.1148], ["O", "2i", 0.009, 0.3131, 0.8941], ["O", "2i", 0.135, 0.6605, 0.6209], ["O", "2i", 0.1393, 0.9848, 0.279], ["O", "2i", 0.3373, 0.9058, 0.8823], ["O", "2i", 0.3581, 0.1904, 0.494], ["O", "2i", 0.4448, 0.6222, 0.1944]], "relaxed_in": "r²SCAN", "starting_structure": "a calculated one from the Materials Project"}, "ground_state": {"method": "r²SCAN", "program": "our DFT code", "energy_above_hull_meV_per_atom": 3, "magnetic_order": "none"}, "notes_on_the_results": {"notes": ["VASP then ran HSE06 on three of the defect's structures and on the perfect cell, with the atoms held. Those are the states that were stable in r²SCAN or might become so, and the hybrid hasn't tested any other charge. The valence-band top is the perfect cell's highest level, moved by r²SCAN's step from its k-point to the true top, and the gap of 4.0 eV is HSE06's by our DFT code. These values leave out spin–orbit coupling, which narrows the ground state's gap by 0.03 eV.", "As the Fermi level rises through the gap, the defect's charge goes from +1 to 0, then −1. (+1/0) lies 0.30 eV above the valence-band top and 3.75 eV below the conduction-band bottom. (0/−1) lies 0.81 eV above the valence-band top and 3.23 eV below the conduction-band bottom.", "Counting from the valence-band top, the study from r²SCAN's energies, in the same gap, has (0/−1) at 0.93 eV. That study's energy at a charge of 0 isn't plain r²SCAN's, whose self-interaction tends to spread a carrier. The trapped hole's energy is taken from its orbital, as calculated in the same structure without that carrier.", "At a charge of −1, it has 4 O at 1.63 to 1.67 Å, where V had 4 O at 1.68 to 1.76 Å. At a charge of 0, with one unpaired electron and 75% of the atoms' spin on one O, it has 4 O at 1.64 Å, where V had 4 O at 1.68 to 1.76 Å. At a charge of +1, it has 5 O at 1.62 to 1.92 Å, where V had 4 O at 1.68 to 1.76 Å, and lies 1.1 Å off the site, and one O atom has moved 1.8 Å off its site, and two O have formed a bond of 1.54 Å.", "At a charge of 0, HSE06 leaves a force of 0.8 eV/Å, net of any in the perfect cell, on an atom, so that state might gain up to some tenths of an eV by relaxing. With self-interaction taken out, the study in r²SCAN traps a hole 0.93 eV from the valence-band top, at a charge of 0. Methods can differ by half an eV or more on such a carrier, even on one structure.", "No starting structure put a second hole into the first one's distortion, so a state with two may lie lower than any here, which would deepen its level or add one.", "In the study in r²SCAN, the last hole at a charge of +1 is bound hardly more deeply, if at all, than one that traps itself in the perfect crystal, which gains 0.45 eV with its self-interaction avoided. So it may belong or pass to the host, and that charge may not be stable. In such a compound of Bi and V, HSE06's gap may be too wide as well as too narrow, and the levels' depths err with it.", "The remaining notes are on the crystal's structure and ground state.", "Without spin–orbit coupling, a wide gap in r²SCAN of an oxide of Bi is typically within about 10% of the measured edge of absorption."]}, "run_times": {"this_property": ["Our DFT code, r²SCAN single point (20 atoms, 36 k-points): 10 s on 4 vCPUs (Intel Xeon Platinum 8488C).", "Our DFT code, HSE06 single point with band energies (20 atoms, 30 k-points, bands at 5 k-points): 3.4 min on 16 vCPUs (Intel Xeon).", "Our DFT code, r²SCAN single point with band energies (20 atoms, 80 k-points, bands at 4 k-points): 7 s on 16 vCPUs (Intel Xeon).", "Our DFT code, r²SCAN DFPT Γ-point phonons, permittivity and Born charges with their ground state (20 atoms, 36 k-points, further k-points of its own for the field's response): 37 s on 16 vCPUs (AMD EPYC).", "pydefect, finite-size charge corrections, 26 runs: 2 to 3 s each on 4 vCPUs, summing to 56 s.", "Its runs, timed or not, include those on the perfect crystal, and the semilocal search for the defect's structures."]}}